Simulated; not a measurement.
{"formula": "Y4CoRh", "space_group": "C2/c", "property": "electric field gradients and quadrupole couplings", "method": {"name": "r²SCAN", "program": "dft", "known_error": "In our tests on 74 crystals, none a known magnet or with a U, 83 quadrupole couplings lay typically 10% from the measured ones, but small ones can be far off, and in four salts with nearly degenerate d orbitals Fe's Mössbauer splittings were mostly 1.6 to 3 times too large."}, "notes": ["The gradients are for atoms at rest. Vzz is the tensor's principal value of largest size. A coupling is the size of eQVzz/h, for the isotope's tabulated quadrupole moment Q (Stone, IAEA, INDC(NDS)-0833, 2021). A site's number counts its element's sites in the structure's order.", "The gradients are those of the magnetic state, whose order, uneven filling of the orbitals or slight distortion can give a site a gradient or an asymmetry that the structure's symmetry forbids. Where it makes a site's atoms differ, the largest is given. An NQR line leaves out the hyperfine field of that order, which would split it.", "The remaining notes are on the crystal's structure and ground state.", "r²SCAN puts the magnetic metals Cr, Fe and Co too low in energy beside many of their compounds, so one that has been made can seem unstable, most of all where that element is among its competing phases.", "r²SCAN can give a metal moments that are too large, or that the real one lacks, and can choose the wrong order."], "caution": "Some of these results are doubtful; see the notes after them.", "structure": {"cell": {"a": 8.943, "b": 12.911, "c": 6.29, "beta": 124.55}, "sites": [["Y", "8f", 0.129, 0.1752, 0.099], ["Y", "8f", 0.1996, 0.4376, 0.2622], ["Co", "4e", 0, 1.0003, 0.25], ["Rh", "4e", 0, 0.6383, 0.25]], "relaxed_in": "r²SCAN", "starting_structure": "a calculated one from the Alexandria database"}, "values": {"sites": {"Y1": {"Vzz_1e21_V_per_m2": 3.84, "asymmetry": 0.72}, "Y2": {"Vzz_1e21_V_per_m2": 6.98, "asymmetry": 0.94}, "Co": {"Vzz_1e21_V_per_m2": -1.63, "asymmetry": 0.5, "Vzz_axis": "along c (towards a neighbouring Co)", "isotope": "59Co", "quadrupole_coupling_size_MHz": 16.5, "highest_NQR_line_MHz": 3.45}, "Rh": {"Vzz_1e21_V_per_m2": 7.03, "asymmetry": 0.32}}}, "ground_state": {"method": "r²SCAN", "program": "dft", "energy_above_hull_meV_per_atom": 63, "magnetic_order": "ferrimagnetic", "kind_of_order_is_decided_in_this_method": false}, "notes_on_the_results": {"notes": ["By Löwdin's projections, Co's d orbitals hold 7.91 electrons, and dxy + dx²−y² − (dxz + dyz)/2 − dz² is +0.03, with z along the axis of Vzz. These counts move charge from anions to cations, so they compare only between sites with like neighbours, and to about 0.03 electron. A positive imbalance makes Vzz more positive, but uneven p orbitals, which aren't counted, often outweigh it.", "At Y1, Y2 and Rh, a coarser mesh of k-points may change the gradient by up to a quarter, or by 0.04 × 10²¹ V/m² where it is small.", "Where the asymmetry is near 1, Vzz's sign and axis say little.", "The remaining notes are on the crystal's structure and ground state.", "The magnetic order is undecided, since the lowest states are too close to rank with confidence."]}, "run_times": {"this_property": ["r²SCAN single point with electric field gradients, 5 runs (12 atoms, spin-polarised): from 74 s (320 k-points) to 5.7 min (640 k-points) on 16 vCPUs (AMD EPYC), summing to 21 min.", "r²SCAN single point with electric field gradients (12 atoms, 640 k-points, spin-polarised): 5.7 min on 32 vCPUs (AMD EPYC).", "r²SCAN single point, 2 runs (12 atoms, 320 k-points, spin-polarised): 92 s to 4.9 min each on 16 vCPUs (AMD EPYC).", "Together these used 10 vCPU-hours."]}}